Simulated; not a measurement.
{"material": "In₀.₃₇₅Al₀.₅₆₂₅Ga₀.₀₆₂₅N/GaN on ZnO(10−10)", "family": "junctions of wurtzite nitrides and oxides", "design": {"substrate": "ZnO", "face": "10-10", "first": "In0.375Al0.5625Ga0.0625N", "second": "GaN"}, "junction": "In₀.₃₇₅Al₀.₅₆₂₅Ga₀.₀₆₂₅N/GaN on ZnO(10−10)", "substrate": "ZnO", "face": "10-10", "method": "VASP 6.6.1, with our DFT code for larger cells. Each layer is strained to the substrate's lattice and relaxed in r²SCAN+rVV10. Its band edges are HSE06's, plus the shift that spin–orbit coupling gives the valence edge in r²SCAN. A superlattice of the two, relaxed in r²SCAN, lines them up. An alloy's conduction edge is the centre of its lowest unfolded valley. For the first layer, our DFT code then relaxed the small cell and several random ones of 256 atoms in r²SCAN+rVV10, under the same strain, and calculated their levels in HSE06. The random cells' mean edges take the place of the small cell's. They are lined up with that cell by the mean potential at their atoms. The two programs' energies are matched at the small cell's highest filled and lowest empty levels, and our DFT code's unfolded weights are scaled to match VASP's in the small cell. The superlattice, the spin–orbit shift and the structures that are shown are the small cell's.", "check_against_measurements": {"summary": "Against ten measured wurtzite junctions, all with GaN or ZnO as one side, changes in the barrier for holes were worse than predicting none. That comes from ScAlN on GaN, which missed a second-hand value (Jin et al., 2020, as quoted by Lonergan et al., 2026) by 0.79 eV. Our DFT code gives the same barrier within 0.01, and the cause is unchecked. Scandium was left out of these rules after that was seen. The other nine missed by 0.07 on average, where their measured barriers average only 0.11 and none is over 0.25, so they miss the bar too. Of four barriers for electrons, two came out at about half the measured value, and one at over twice it. Larger barriers are unchecked, and the gaps weren't scored.", "properties": {"barrier for electrons": {"bar": "missed, with only four measured junctions against the six needed, which were 0.18 eV off on barriers that average 0.33", "least_change_taken_as_resolved": "0.35 eV"}, "barrier for holes": {"bar": "missed, with an error in a change of 0.25 eV, or 0.09 without one junction with scandium, where predicting no change has 0.17 and the bar is half of that", "least_change_taken_as_resolved": "0.35 eV"}}, "failed": {"barrier for holes, counting one junction with scandium, which was then left out of the family": "an error in a change of 0.25 eV, against a bar of 0.09 and 0.17 for predicting no change"}}, "limits": "The atoms are at rest and the interfaces abrupt. Each layer is taken as coherent and uniform, whether or not it could be grown so. This method's gaps are mostly too small, by up to about 0.3 eV in cubic III–V compounds, 0.5 in cubic II–VI ones and 0.9 in ZnO, so it can close a narrow gap that is really open. In the first layer, the small cell lines indium up in a chain, which tends to lift and split its top valence levels. That is why the edges are from larger cells. The splitting and the structures that are shown, the superlattice's too, have the chain, and aren't the random alloy's. The random cells' standard errors are only from the scatter between them, and their edges aren't known to have converged with their size. In the first layer, the highest level of some random cells is a tail state with little of Γ's weight, and their band itself lies lower. The check against measurements was made without the larger cells, so it doesn't test that step.", "definition": "A barrier is the step in energy that a carrier meets in passing from the first layer into the second, as the mean of the superlattice's two interfaces. For electrons it is the second layer's conduction edge less the first's, and for holes the first layer's valence edge less the second's.", "barriers_eV": {"HSE06": {"electrons": 0.38, "holes": -0.242}, "HSE06 with spin–orbit coupling": {"electrons": 0.38, "holes": -0.243}}, "alignment_as_calculated": "of type II, with electrons in the first layer and holes in the second, whose edges lie 2.67 eV apart, though its smaller barrier is near enough to zero for the method's error to change the type", "first_layer": {"material": "In0.375Al0.5625Ga0.0625N", "cell": "one special quasirandom structure of 32 atoms, and 12 random cells of 256 for its edges", "unstrained_a_by_Vegards_law_A": 3.272, "mean_strain_in_plane_percent": -1.13, "strain_along_growth_axis_percent": 1.12, "mean_tensile_stress_in_plane_GPa": -4.0, "mean_bond_lengths_A": {"Al–N": 1.917, "Ga–N": 1.964, "In–N": 2.108}, "band_gap_eV": {"HSE06": 2.908, "HSE06 with spin–orbit coupling": 2.909}, "standard_errors_of_the_random_cells_mean_eV": {"valence_edge": 0.016, "conduction_edge": 0.006, "gap": 0.018}, "small_cells_HSE06_valleys_above_its_own_conduction_edge_eV": {"Γ": [0.0], "U": [2.22, 2.38, 2.22], "K": [3.01], "M": [3.01, 3.21, 3.01]}, "small_cells_r2SCAN_splitting_of_top_two_valence_bands_by_strain_and_its_low_symmetry_eV": 0.165, "small_cells_own_highest_level_above_the_valence_edge_eV": 0.203, "structure_before_relaxing": {"cell_A": [[10.428, 0.0, 0.0], [0.0, 6.456, 0.0], [0.0, -3.228, 5.706]], "symbols": ["In", "N", "Al", "N", "Al", "N", "In", "N", "In", "N", "Al", "N", "Al", "N", "In", "N", "Al", "N", "Al", "N", "In", "N", "Al", "N", "Ga", "N", "Al", "N", "In", "N", "Al", "N"], "positions_A": [[1.304, 0.0, 1.902], [3.259, 0.0, 1.902], [3.91, 1.614, 0.951], [0.652, 1.614, 0.951], [1.304, -1.614, 4.755], [3.259, -1.614, 4.755], [3.91, 0.0, 3.804], [0.652, 0.0, 3.804], [1.304, 3.228, 1.902], [3.259, 3.228, 1.902], [3.91, 4.842, 0.951], [0.652, 4.842, 0.951], [1.304, 1.614, 4.755], [3.259, 1.614, 4.755], [3.91, 3.228, 3.804], [0.652, 3.228, 3.804], [6.518, 0.0, 1.902], [8.473, 0.0, 1.902], [9.124, 1.614, 0.951], [5.866, 1.614, 0.951], [6.518, -1.614, 4.755], [8.473, -1.614, 4.755], [9.124, 0.0, 3.804], [5.866, 0.0, 3.804], [6.518, 3.228, 1.902], [8.473, 3.228, 1.902], [9.124, 4.842, 0.951], [5.866, 4.842, 0.951], [6.518, 1.614, 4.755], [8.473, 1.614, 4.755], [9.124, 3.228, 3.804], [5.866, 3.228, 3.804]]}, "structure_after_relaxing": {"cell_A": [[10.428, 0.0, 0.0], [0.0, 6.456, 0.0], [0.0, -3.228, 5.731]], "symbols": ["In", "N", "Al", "N", "Al", "N", "In", "N", "In", "N", "Al", "N", "Al", "N", "In", "N", "Al", "N", "Al", "N", "In", "N", "Al", "N", "Ga", "N", "Al", "N", "In", "N", "Al", "N"], "positions_A": [[1.266, -0.0, 1.888], [3.386, 0.0, 1.772], [3.931, 1.611, 0.96], [0.493, 1.61, 0.812], [1.192, -1.612, 4.824], [3.092, -1.609, 5.0], [3.833, 0.0, 3.846], [0.645, 0.0, 3.936], [1.265, 3.228, 1.88], [3.393, 3.228, 1.766], [3.931, 4.845, 0.96], [0.493, 4.846, 0.812], [1.192, 1.612, 4.824], [3.092, 1.609, 5.0], [3.809, 3.228, 3.847], [0.657, 3.228, 3.936], [6.535, -0.0, 1.899], [8.487, -0.0, 1.902], [9.085, 1.609, 0.935], [5.85, 1.576, 1.055], [6.584, -1.612, 4.79], [8.7, -1.615, 4.757], [9.172, 0.0, 3.808], [5.939, 0.0, 3.643], [6.538, 3.228, 1.898], [8.545, 3.228, 1.908], [9.085, 4.847, 0.935], [5.85, 4.88, 1.055], [6.584, 1.612, 4.79], [8.7, 1.615, 4.757], [9.185, 3.228, 3.814], [5.907, 3.228, 3.683]]}}, "second_layer": {"material": "GaN", "cell": "four atoms", "unstrained_a_by_Vegards_law_A": 3.182, "mean_strain_in_plane_percent": 1.04, "strain_along_growth_axis_percent": -0.72, "mean_tensile_stress_in_plane_GPa": 4.0, "mean_bond_lengths_A": {"Ga–N": 1.956}, "band_gap_eV": {"HSE06": 3.047, "HSE06 with spin–orbit coupling": 3.047}, "HSE06_valleys_above_conduction_edge_eV": {"Γ": [0.0], "U": [2.27, 2.16, 2.27], "M": [3.37, 2.97, 3.37], "K": [3.2]}, "r2SCAN_splitting_of_top_two_valence_bands_eV": 0.112, "structure_before_relaxing": {"cell_A": [[5.214, 0.0, 0.0], [0.0, 3.228, 0.0], [0.0, -1.614, 2.739]], "symbols": ["Ga", "N", "Ga", "N"], "positions_A": [[1.304, 0.0, 1.826], [3.259, 0.0, 1.826], [3.91, 1.614, 0.913], [0.652, 1.614, 0.913]]}, "structure_after_relaxing": {"cell_A": [[5.214, 0.0, 0.0], [0.0, 3.228, 0.0], [0.0, -1.614, 2.736]], "symbols": ["Ga", "N", "Ga", "N"], "positions_A": [[1.3, 0.0, 1.821], [3.262, 0.0, 1.812], [3.907, 1.614, 0.915], [0.655, 1.614, 0.924]]}}, "superlattice_before_relaxing": {"cell_A": [[10.428, 0.0, 0.0], [0.0, 6.456, 0.0], [0.0, 0.0, 22.406]], "symbols": ["In", "N", "Al", "N", "Al", "N", "In", "N", "In", "N", "Al", "N", "Al", "N", "In", "N", "Al", "N", "Al", "N", "In", "N", "Al", "N", "Ga", "N", "Al", "N", "In", "N", "Al", "N", "In", "N", "Al", "N", "Al", "N", "In", "N", "In", "N", "Al", "N", "Al", "N", "In", "N", "Al", "N", "Al", "N", "In", "N", "Al", "N", "Ga", "N", "Al", "N", "In", "N", "Al", "N", "Ga", "N", "Ga", "N", "Ga", "N", "Ga", "N", "Ga", "N", "Ga", "N", "Ga", "N", "Ga", "N", "Ga", "N", "Ga", "N", "Ga", "N", "Ga", "N", "Ga", "N", "Ga", "N", "Ga", "N", "Ga", "N", "Ga", "N", "Ga", "N", "Ga", "N", "Ga", "N", "Ga", "N", "Ga", "N", "Ga", "N", "Ga", "N", "Ga", "N", "Ga", "N", "Ga", "N", "Ga", "N", "Ga", "N", "Ga", "N", "Ga", "N", "Ga", "N"], "positions_A": [[1.266, 6.456, 1.888], [3.386, 0.0, 1.772], [3.931, 1.611, 0.96], [0.493, 1.61, 0.812], [1.192, 4.844, 4.824], [3.092, 4.847, 5.0], [3.833, 0.0, 3.846], [0.645, 0.0, 3.936], [1.265, 3.228, 1.88], [3.393, 3.228, 1.766], [3.931, 4.845, 0.96], [0.493, 4.846, 0.812], [1.192, 1.612, 4.824], [3.092, 1.609, 5.0], [3.809, 3.228, 3.847], [0.657, 3.228, 3.936], [6.535, 6.456, 1.899], [8.487, 6.456, 1.902], [9.085, 1.609, 0.935], [5.85, 1.576, 1.055], [6.584, 4.844, 4.79], [8.7, 4.841, 4.757], [9.172, 0.0, 3.808], [5.939, 0.0, 3.643], [6.538, 3.228, 1.898], [8.545, 3.228, 1.908], [9.085, 4.847, 0.935], [5.85, 4.88, 1.055], [6.584, 1.612, 4.79], [8.7, 1.615, 4.757], [9.185, 3.228, 3.814], [5.907, 3.228, 3.683], [1.266, 3.228, 7.619], [3.386, 3.228, 7.503], [3.931, 4.839, 6.691], [0.493, 4.838, 6.543], [1.192, 1.616, 10.555], [3.092, 1.619, 10.731], [3.833, 3.228, 9.577], [0.645, 3.228, 9.667], [1.265, 6.456, 7.611], [3.393, 0.0, 7.497], [3.931, 1.617, 6.691], [0.493, 1.618, 6.543], [1.192, 4.84, 10.555], [3.092, 4.837, 10.731], [3.809, 0.0, 9.578], [0.657, 0.0, 9.667], [6.535, 3.228, 7.63], [8.487, 3.228, 7.633], [9.085, 4.837, 6.666], [5.85, 4.804, 6.786], [6.584, 1.616, 10.521], [8.7, 1.613, 10.488], [9.172, 3.228, 9.539], [5.939, 3.228, 9.374], [6.538, 6.456, 7.629], [8.545, 6.456, 7.639], [9.085, 1.619, 6.666], [5.85, 1.652, 6.786], [6.584, 4.84, 10.521], [8.7, 4.843, 10.488], [9.185, 0.0, 9.545], [5.907, 6.456, 9.414], [1.3, -0.0, 13.283], [3.262, -0.0, 13.274], [3.907, 1.614, 12.377], [0.655, 1.614, 12.386], [1.3, 4.842, 16.018], [3.262, 4.842, 16.01], [3.907, -0.0, 15.113], [0.655, -0.0, 15.122], [1.3, 3.228, 18.754], [3.262, 3.228, 18.746], [3.907, 4.842, 17.849], [0.655, 4.842, 17.858], [1.3, 1.614, 21.49], [3.262, 1.614, 21.482], [3.907, 3.228, 20.585], [0.655, 3.228, 20.594], [1.3, 3.228, 13.283], [3.262, 3.228, 13.274], [3.907, 4.842, 12.377], [0.655, 4.842, 12.386], [1.3, 1.614, 16.018], [3.262, 1.614, 16.01], [3.907, 3.228, 15.113], [0.655, 3.228, 15.122], [1.3, -0.0, 18.754], [3.262, -0.0, 18.746], [3.907, 1.614, 17.849], [0.655, 1.614, 17.858], [1.3, 4.842, 21.49], [3.262, 4.842, 21.482], [3.907, -0.0, 20.585], [0.655, -0.0, 20.594], [6.514, -0.0, 13.283], [8.476, -0.0, 13.274], [9.121, 1.614, 12.377], [5.869, 1.614, 12.386], [6.514, 4.842, 16.018], [8.476, 4.842, 16.01], [9.121, -0.0, 15.113], [5.869, -0.0, 15.122], [6.514, 3.228, 18.754], [8.476, 3.228, 18.746], [9.121, 4.842, 17.849], [5.869, 4.842, 17.858], [6.514, 1.614, 21.49], [8.476, 1.614, 21.482], [9.121, 3.228, 20.585], [5.869, 3.228, 20.594], [6.514, 3.228, 13.283], [8.476, 3.228, 13.274], [9.121, 4.842, 12.377], [5.869, 4.842, 12.386], [6.514, 1.614, 16.018], [8.476, 1.614, 16.01], [9.121, 3.228, 15.113], [5.869, 3.228, 15.122], [6.514, -0.0, 18.754], [8.476, -0.0, 18.746], [9.121, 1.614, 17.849], [5.869, 1.614, 17.858], [6.514, 4.842, 21.49], [8.476, 4.842, 21.482], [9.121, -0.0, 20.585], [5.869, -0.0, 20.594]]}, "superlattice_after_relaxing": {"cell_A": [[10.428, 0.0, 0.0], [0.0, 6.456, 0.0], [0.0, 0.0, 22.406]], "symbols": ["In", "N", "Al", "N", "Al", "N", "In", "N", "In", "N", "Al", "N", "Al", "N", "In", "N", "Al", "N", "Al", "N", "In", "N", "Al", "N", "Ga", "N", "Al", "N", "In", "N", "Al", "N", "In", "N", "Al", "N", "Al", "N", "In", "N", "In", "N", "Al", "N", "Al", "N", "In", "N", "Al", "N", "Al", "N", "In", "N", "Al", "N", "Ga", "N", "Al", "N", "In", "N", "Al", "N", "Ga", "N", "Ga", "N", "Ga", "N", "Ga", "N", "Ga", "N", "Ga", "N", "Ga", "N", "Ga", "N", "Ga", "N", "Ga", "N", "Ga", "N", "Ga", "N", "Ga", "N", "Ga", "N", "Ga", "N", "Ga", "N", "Ga", "N", "Ga", "N", "Ga", "N", "Ga", "N", "Ga", "N", "Ga", "N", "Ga", "N", "Ga", "N", "Ga", "N", "Ga", "N", "Ga", "N", "Ga", "N", "Ga", "N", "Ga", "N", "Ga", "N", "Ga", "N"], "positions_A": [[1.269, 6.456, 1.876], [3.398, -0.0, 1.696], [3.99, 1.61, 0.897], [0.469, 1.61, 0.813], [1.214, 4.843, 4.816], [3.114, 4.845, 4.956], [3.836, 0.0, 3.789], [0.664, -0.0, 3.933], [1.267, 3.228, 1.869], [3.405, 3.228, 1.689], [3.99, 4.846, 0.897], [0.469, 4.846, 0.813], [1.214, 1.613, 4.816], [3.114, 1.611, 4.956], [3.815, 3.228, 3.788], [0.674, 3.228, 3.933], [6.554, 6.456, 1.85], [8.499, 6.456, 1.957], [9.046, 1.61, 0.997], [5.906, 1.574, 0.964], [6.593, 4.845, 4.744], [8.711, 4.842, 4.755], [9.188, -0.0, 3.818], [5.938, -0.0, 3.592], [6.554, 3.228, 1.84], [8.558, 3.228, 1.961], [9.046, 4.846, 0.997], [5.906, 4.882, 0.964], [6.593, 1.611, 4.744], [8.711, 1.614, 4.755], [9.199, 3.228, 3.825], [5.912, 3.228, 3.63], [1.29, 3.228, 7.618], [3.407, 3.228, 7.465], [3.952, 4.839, 6.651], [0.516, 4.839, 6.538], [1.208, 1.617, 10.557], [3.088, 1.621, 10.653], [3.873, 3.228, 9.537], [0.651, 3.228, 9.675], [1.288, 6.456, 7.612], [3.415, -0.0, 7.46], [3.952, 1.617, 6.651], [0.516, 1.617, 6.538], [1.208, 4.839, 10.557], [3.088, 4.836, 10.653], [3.845, 0.0, 9.54], [0.663, 0.0, 9.677], [6.556, 3.228, 7.597], [8.507, 3.228, 7.593], [9.103, 4.838, 6.643], [5.871, 4.805, 6.752], [6.605, 1.621, 10.518], [8.725, 1.614, 10.383], [9.187, 3.228, 9.47], [5.975, 3.228, 9.349], [6.557, 6.456, 7.601], [8.565, 6.456, 7.6], [9.103, 1.618, 6.643], [5.871, 1.651, 6.752], [6.605, 4.835, 10.518], [8.725, 4.842, 10.383], [9.201, 0.0, 9.478], [5.943, 6.456, 9.401], [1.28, 0.0, 13.284], [3.232, 0.0, 13.338], [3.837, 1.615, 12.434], [0.658, 1.614, 12.366], [1.276, 4.842, 16.02], [3.241, 4.842, 16.053], [3.887, 0.0, 15.163], [0.627, 0.0, 15.117], [1.287, 3.228, 18.751], [3.251, 3.228, 18.782], [3.896, 4.842, 17.889], [0.64, 4.841, 17.855], [1.288, 1.613, 21.478], [3.272, 1.613, 21.546], [3.891, 3.228, 20.624], [0.653, 3.228, 20.579], [1.28, 3.228, 13.285], [3.232, 3.228, 13.34], [3.837, 4.841, 12.434], [0.658, 4.842, 12.366], [1.276, 1.614, 16.02], [3.241, 1.614, 16.053], [3.887, 3.228, 15.164], [0.627, 3.228, 15.118], [1.286, -0.0, 18.749], [3.25, 0.0, 18.78], [3.896, 1.614, 17.889], [0.64, 1.614, 17.855], [1.288, 4.843, 21.478], [3.272, 4.843, 21.546], [3.891, -0.0, 20.62], [0.652, -0.0, 20.576], [6.48, 0.0, 13.347], [8.451, 0.0, 13.224], [9.148, 1.614, 12.323], [5.801, 1.616, 12.488], [6.501, 4.842, 16.067], [8.462, 4.842, 16.017], [9.097, 0.0, 15.099], [5.853, -0.0, 15.182], [6.507, 3.228, 18.798], [8.47, 3.228, 18.795], [9.109, 4.842, 17.876], [5.86, 4.841, 17.901], [6.513, 1.609, 21.518], [8.463, 1.614, 21.587], [9.116, 3.228, 20.655], [5.859, 3.228, 20.634], [6.48, 3.228, 13.352], [8.451, 3.228, 13.224], [9.148, 4.842, 12.323], [5.801, 4.84, 12.488], [6.501, 1.614, 16.067], [8.462, 1.614, 16.017], [9.098, 3.228, 15.099], [5.853, 3.228, 15.184], [6.507, -0.0, 18.792], [8.47, 0.0, 18.793], [9.109, 1.614, 17.876], [5.86, 1.615, 17.901], [6.513, 4.847, 21.518], [8.463, 4.842, 21.587], [9.115, -0.0, 20.653], [5.858, -0.0, 20.621]]}, "run_times": ["r²SCAN+rVV10 relaxation of the 32-atom cell in our DFT code (32 atoms): 35 s on 16 vCPUs (Intel Xeon).", "HSE06 levels of the 32-atom cell in our DFT code (32 atoms): 28 s on 16 vCPUs (Intel Xeon).", "r²SCAN+rVV10 relaxation of a random cell of 256 atoms in our DFT code, 12 runs (256 atoms): 127 to 440 s each on 32 vCPUs (AMD EPYC, Intel Xeon).", "HSE06 levels of a random cell of 256 atoms in our DFT code, 6 runs (256 atoms): 115 to 326 s each on 32 vCPUs (AMD EPYC, Intel Xeon).", "HSE06 levels of a random cell of 256 atoms in our DFT code, 6 runs (256 atoms): 14 to 21 s each on one H100."]}